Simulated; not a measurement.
{"formula": "ScHfRh", "space_group": "P4/nmm", "property": "plasma frequency and Fermi velocity", "method": {"name": "r²SCAN", "program": "The DFT code and BoltzTraP2 26.3.1", "known_error": "In our tests on 28 metals, its plasma frequencies missed the measured ones by 13% in the median and were mostly too high, most of all in the magnets Fe and FeSn, at 1.7 and 2.6 times the measured."}, "notes": ["BoltzTraP2 interpolated the bands from 2835 irreducible k-points. The sums over the Fermi surface are at 300 K, without spin–orbit coupling. The plasma frequency is Drude's, unscreened. All electrons are taken to have one mean free path λ, which isn't calculated. Correlations that make electrons heavier are left out.", "These are the figures of the magnetic order that is given, and can change much with that order.", "The remaining notes are on the crystal's structure and ground state.", "r²SCAN can give a metal moments that are too large, or that the real one lacks, and can choose the wrong order."], "values": {"plasma_frequency_eV": 3.62, "rms_fermi_velocity_1e5_m_per_s": 4.02, "resistivity_times_mean_free_path_1e-16_ohm_m2": 16.1, "lowest_plasma_frequency_eV": 2.72, "highest_plasma_frequency_eV": 3.99, "resistivity_times_mean_free_path_along_best_axis_1e-16_ohm_m2": 13.3, "resistivity_times_mean_free_path_along_worst_axis_1e-16_ohm_m2": 27.6, "spin_polarisation_of_current_percent": 43}, "structure": {"origin_choice": 2, "cell": {"a": 3.251, "c": 10.724}, "sites": [["Sc", "2c", 0.25, 0.25, 0.1053], ["Hf", "2c", 0.25, 0.25, 0.4053], ["Rh", "2c", 0.25, 0.25, 0.7456]], "relaxed_in": "r²SCAN", "starting_structure": "a calculated one from the Alexandria database"}, "ground_state": {"method": "r²SCAN", "program": "dft", "energy_above_hull_meV_per_atom": 61, "magnetic_order": "ferromagnetic"}, "notes_on_the_results": {"notes": ["The plasma frequency is 3.99 eV in the ab plane and 2.72 along c, with a root mean square of 3.62.", "The resistivity times λ is 13.3 × 10⁻¹⁶ Ω m² in the ab plane and 27.6 along c, with a harmonic mean of 16.1.", "The mean plasma frequency is 3.06 eV for the majority spin and 1.94 eV for the minority spin, which add in squares. In these sums the two spins have 0.37 and 0.21 states per eV and atom, with root-mean-square velocities of 4.25 and 3.58 × 10⁵ m/s. With one relaxation time, the current's spin polarisation is 43%, in favour of the majority spin."]}, "run_times": {"this_property": ["r²SCAN single point with band energies, 12 runs (6 atoms, 968 k-points, spin-polarised): from 11 s (bands at 320 k-points) to 32 s (bands at 945 k-points) on 16 vCPUs (AMD EPYC), summing to 4.2 min.", "BoltzTraP2, band interpolation and Boltzmann transport, 5 runs (6 atoms, 12 bands): from 6 s (72 irreducible k-points) to 58 s (2,835 irreducible k-points) on 4 vCPUs (Intel Xeon), summing to 91 s.", "Together these used 73 vCPU-minutes."]}}